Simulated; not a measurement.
{"formula": "C5H12CdCl3N", "space_group": "Cc", "property": "refractive index and optical absorption", "method": {"name": "r²SCAN+rVV10 by independent particles, moved to HSE06's gap, without excitons, local fields, phonons or spin–orbit coupling", "program": "dft", "known_error": "In our tests on 54 crystals with direct gaps over 1.2 eV, it missed the refractive index measured below the gap by 3% on average, while Abbe numbers were about a quarter too high, and absorption near the edge was often only half the measured."}, "notes": ["Local fields would lower the index and the absorption most for light polarised perpendicular to its chains.", "The onsets rest on HSE06's gap, which is too narrow in such halides, and leave out excitons, which lower a real edge and so take back part of that error. In our tests on five, that gap lay from 1.5 eV under the measured edge of absorption to 0.3 above it.", "The remaining notes are on the crystal's structure and ground state.", "The gap in r²SCAN+rVV10 is typically 20 to 30% too narrow, by our tests."], "caution": "The crystal's structure or ground state is in some doubt; see the notes after the results.", "values": {"refractive_index_at_long_wavelengths": 1.7, "electronic_permittivity": 2.88, "refractive_index_at_589_nm": 1.72, "refractive_index_at_589_nm_by_polarisation": {"along b": 1.71, "at 31° from a": 1.72, "at 27° from c": 1.73}, "birefringence_at_long_wavelengths": 0.023, "birefringence_at_589_nm": 0.025, "abbe_number": 48, "onset_of_direct_absorption_at_1_per_μm_eV": 6.02, "onset_above_band_gap_eV": 0.36, "onset_of_direct_absorption_at_10_per_μm_eV": 6.25, "direct_absorption_at_589_nm_per_μm": 0, "efficiency_of_an_ideal_solar_cell_0.5_μm_thick_by_direct_absorption_percent": 0.0}, "structure": {"cell": {"a": 7.342, "b": 18.933, "c": 6.63, "beta": 94.51}, "sites": [["N", "4a", 0, 0.0873, 0.0084], ["H", "4a", 0.0281, 0.2566, 0.4326], ["H", "4a", 0.0224, 0.0749, 0.8616], ["H", "4a", 0.1267, 0.0885, 0.0869], ["H", "4a", 0.1496, 0.1931, 0.8883], ["H", "4a", 0.172, 0.1933, 0.3306], ["H", "4a", 0.1912, 0.2957, 0.0993], ["H", "4a", 0.2576, 0.2939, 0.746], ["H", "4a", 0.273, 0.3501, 0.4343], ["H", "4a", 0.3742, 0.3696, 0.8378], ["H", "4a", 0.4239, 0.453, 0.5634], ["H", "4a", 0.4531, 0.2599, 0.2988], ["H", "4a", 0.4552, 0.1899, 0.5999], ["Cd", "4a", 0.4639, -0.0003, 0.3587], ["C", "4a", 0.0218, 0.2159, 0.9333], ["C", "4a", 0.0478, 0.2248, 0.2987], ["C", "4a", 0.0603, 0.269, 0.1072], ["C", "4a", 0.3848, 0.3234, 0.7407], ["C", "4a", 0.4045, 0.3428, 0.5196], ["Cl", "4a", 0.2197, 0.4564, 0.1298], ["Cl", "4a", 0.2238, 0.0587, 0.5888], ["Cl", "4a", 0.4414, 0.1079, 0.1099]], "relaxed_in": "r²SCAN+rVV10", "starting_structure": "a measured one from the Crystallography Open Database"}, "ground_state": {"method": "r²SCAN+rVV10", "program": "dft", "energy_above_hull_meV_per_atom": 54, "magnetic_order": "none"}, "notes_on_the_results": {"notes": ["Every transition is moved up by 0.83 eV, which makes the least direct gap 5.65 eV, as in HSE06. That is also its band gap.", "The transition across r²SCAN+rVV10's least direct gap, at Γ, is forbidden or nearly so: its Kane energy 2|p|²/m is under 0.01 eV. The first transition at that point whose mean Kane energy is 1 eV or more lies 0.47 eV higher.", "Direct absorption that is under 1 per μm, but can still matter in a thick piece, begins at the least direct gap of 5.65 eV.", "Some polarisation reaches 1 per μm at 5.88 eV, and at 6.26 eV all of them do, a spread of 0.39 eV. The first polarisation lies at 6° from a and the last perpendicular to the ab plane, 84° apart.", "Up to 13 eV, the mean ε₂, smoothed, has peaks of 1.5 at 6.7 eV and 2.9 at 8.6 eV.", "The remaining notes are on the crystal's structure and ground state.", "Its volume ends 7% smaller than in the measured structure from which it began. The calculation leaves out thermal and zero-point expansion.", "Learned potentials relaxed some other structures of this formula and put them higher, and DFT didn't calculate them, so one may still be lower."]}, "run_times": {"this_property": ["HSE06 single point with band energies (44 atoms, 12 k-points, bands at 5 k-points): 55 s on 16 vCPUs (AMD EPYC).", "r²SCAN+rVV10 single point with independent-particle optics, 2 runs (44 atoms, 36 k-points): 32 s (1 k-point for the optics, 73 empty bands) and 4.4 min (110 empty bands) on 16 vCPUs (AMD EPYC).", "Together these used 93 vCPU-minutes."]}}